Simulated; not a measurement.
{"formula": "Ni5CuGe3", "space_group": "P6_3/mcm", "property": "optical response and colour of a metal", "method": {"name": "r²SCAN", "program": "dft", "known_error": "In our tests on 21 metals, its reflectance near 633 nm missed the measured one by 4 percentage points in the median, but by 19 to 28 in copper, TiN and AuAl₂, and in an earlier test by 38 in VN."}, "notes": ["The spectrum is that of independent particles, without local fields or spin–orbit coupling. The free electrons' damping isn't calculated, but taken as 0.1 eV. The transitions between bands are smeared by 0.1 eV, and their lifetimes, which would smooth peaks and dips, are left out.", "A reflectance is a flat surface's at normal incidence, and the colour is that of its mirror reflection in daylight. They and ε are means over polarisations. The film is free-standing and has that mean ε, and the sunlight is AM1.5G. The sphere is far smaller than the wavelength, and a value for a range is a mean over photon energy.", "The lowest plasmon is taken as the first energy at which ε₁ rises through zero with an ε₂ under 2, or under 5 if that zero is sharp. The strongest peak of energy loss can lie far higher. Over 8 eV ε₁ often grazes zero, so the plasmon can be many eV wide, and another zero could have counted. Its energy hasn't been tested against measurement."], "structure": {"cell": {"a": 6.947, "c": 5.032}, "sites": [["Ni", "4d", "1/3", "2/3", 0], ["Ni", "6g", 0.3102, 0, 0.25], ["Cu", "2b", 0, 0, 0], ["Ge", "6g", 0.6423, 0, 0.25]], "relaxed_in": "r²SCAN", "starting_structure": "a calculated one from the Alexandria database"}, "values": {"unscreened_plasma_energy_of_free_electrons_eV": 4.32, "least_unscreened_plasma_energy_over_polarisations_eV": 4.14, "polarisation_of_plasmon_and_onset": "none, as they are those of the mean ε", "lowest_plasmon_eV": 18.85, "interband_onset_eV": null, "reflectance_percent": {"450 nm": 39, "550 nm": 44, "633 nm": 47, "650 nm": 48}, "permittivity_at_633_nm": {"ε1": -0.04, "ε2": 13}, "interband_ε2": {"0.5 eV": 72, "0.75 eV": 30, "1 eV": 20, "1.25 eV": 20, "1.5 eV": 17, "2 eV": 13, "3 eV": 10, "5 eV": 13}, "plasmonic_quality_−ε1/ε2_at_633_nm": 0.0, "colour_CIELAB": {"L*": 72, "a*": 2, "b*": 6, "C*": 6}, "sunlight_absorbed_by_an_opaque_piece_percent": 44, "daylight_through_a_10_nm_film_percent": 36, "width_of_hyperbolic_range_eV": 0.0, "absorption_of_a_small_sphere_in_water_um2_per_um3": {"400 to 700 nm": 19, "700 to 1350 nm": 7.3}, "mean_interband_ε2_from_800_to_2500_nm": 27}, "ground_state": {"method": "r²SCAN", "program": "dft", "energy_above_hull_meV_per_atom": 42, "magnetic_order": "none"}, "notes_on_the_results": {"notes": ["The free electrons' plasma energy is 4.32 eV (4.4 across c and 4.1 along c). The mean ε₁ first rises through zero at 1.96 eV, but with an ε₂ of 13 that is too damped to count as a plasmon. The lowest zero that is sharp, or has little loss, is the plasmon at 18.85 eV.", "Up to 8 eV, the mean ε₂ of the transitions between bands has a local peak of 14 at 5.2 eV. It is already over 1 at 0.3 eV, the lowest energy that is looked at, so no onset is given. A clear window, in which it stays under 1 just above the plasmon, is looked for only where the plasmon lies under 5 eV.", "At 633 nm, by axis, ε is −0.77 + 13i across c and 1.4 + 14i along c.", "The absorption of a small sphere of it in water has no strong, clear peak between 0.5 and 5 eV. The sphere's plasmon needs ε₁ near −3.5 and a small ε₂.", "From 0.90 eV to 1.34 eV, ε₁ is negative for one polarisation and positive for another, and that is the widest of several such stretches. But to count as hyperbolic it has to be larger in size than ε₂ in both, and no such range is 0.05 eV wide. Within that stretch it comes nearest at 1.07 eV, where ε is −24 + 18i across c and 5.1 + 28i along c."]}, "run_times": {"this_property": ["r²SCAN single point with independent-particle optics (18 atoms, 441 k-points, 272 bands, k·p interpolation between the k-points): 5.1 min on 4 vCPUs (Intel Xeon)."]}}